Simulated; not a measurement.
{"formula": "LaCuMgSe3", "space_group": "P2_1/m", "property": "Raman spectrum", "method": {"name": "harmonic modes at Γ, from force constants, Born charges and Raman tensors by perturbation theory in r²SCAN, with Placzek's formula for a powder's areas at 532 nm and 300 K, off resonance", "program": "The DFT code, with our own scripts for the modes, their symmetries and their areas", "known_error": "In our tests on 40 insulators, half of 110 measured Raman lines were met within 1.4%, and nine in ten within 7%; the line of largest area was the one that is measured strongest in 8 of 10 crystals (whose spectra we took from memory), and no efficiency was set against a measured one."}, "notes": ["Strongest means of largest area. Widths aren't calculated, and a narrow line may stand taller.", "Only a few kinds of bond are examined in naming a mode's motion, so it may also stretch others.", "The remaining notes are on the crystal's structure and ground state.", "r²SCAN puts Cu's and Ag's filled d levels too high, so such a compound's gap is typically 0.6 to 1.1 eV too narrow, and can close."], "caution": "Some of these results are doubtful; see the notes after them.", "values": {"lines_allowed_by_symmetry": 18, "strongest_line_cm-1": 101, "strongest_line_percent_of_area": 15, "strongest_line_efficiency_1e-9_per_cm_per_sr": 340, "total_efficiency_1e-9_per_cm_per_sr": 2300, "lines": [{"frequency_cm-1": 61, "symmetry": "Ag", "area_percent_of_strongest": 74, "kinetic_energy_and_motion": "La 56%, Se 35%"}, {"frequency_cm-1": 64, "symmetry": "Bg", "area_percent_of_strongest": 24, "kinetic_energy_and_motion": "La 63%, Se 32%"}, {"frequency_cm-1": 76, "symmetry": "Ag", "area_percent_of_strongest": 39, "kinetic_energy_and_motion": "La 53%, Se 32%"}, {"frequency_cm-1": 95, "symmetry": "Bg", "area_percent_of_strongest": 52, "kinetic_energy_and_motion": "Se 71%, Cu 23%"}, {"frequency_cm-1": 101, "symmetry": "Ag", "area_percent_of_strongest": 100, "kinetic_energy_and_motion": "Se 86%"}, {"frequency_cm-1": 113, "symmetry": "Ag", "area_percent_of_strongest": 19, "kinetic_energy_and_motion": "Cu 49%, Se 40%"}, {"frequency_cm-1": 115, "symmetry": "Bg", "area_percent_of_strongest": 78, "kinetic_energy_and_motion": "Se 73%, La 17%"}, {"frequency_cm-1": 122, "symmetry": "Ag", "area_percent_of_strongest": 16, "kinetic_energy_and_motion": "Cu 78%, Se 18%; stretches Cu–Se"}, {"frequency_cm-1": 127, "symmetry": "Bg", "area_percent_of_strongest": 10, "kinetic_energy_and_motion": "Se 59%, Mg 21%, La 17%"}, {"frequency_cm-1": 139, "symmetry": "Ag", "area_percent_of_strongest": 38, "kinetic_energy_and_motion": "Se 59%, La 34%"}, {"frequency_cm-1": 157, "symmetry": "Ag", "area_percent_of_strongest": 78, "kinetic_energy_and_motion": "Se 78%, La 19%"}, {"frequency_cm-1": 172, "symmetry": "Ag", "area_percent_of_strongest": 48, "kinetic_energy_and_motion": "Se 91%; stretches Cu–Se"}, {"frequency_cm-1": 175, "symmetry": "Bg", "area_percent_of_strongest": 2, "kinetic_energy_and_motion": "Cu 60%, Se 32%; stretches Cu–Se"}, {"frequency_cm-1": 183, "symmetry": "Ag", "area_percent_of_strongest": 38, "kinetic_energy_and_motion": "Se 93%"}, {"frequency_cm-1": 184, "symmetry": "Bg", "area_percent_of_strongest": "<1", "kinetic_energy_and_motion": "Mg 58%, Se 34%"}, {"frequency_cm-1": 187, "symmetry": "Ag", "area_percent_of_strongest": 26, "kinetic_energy_and_motion": "Se 51%, Cu 38%; stretches Cu–Se"}, {"frequency_cm-1": 210, "symmetry": "Ag", "area_percent_of_strongest": 14, "kinetic_energy_and_motion": "Mg 77%"}, {"frequency_cm-1": 247, "symmetry": "Ag", "area_percent_of_strongest": 22, "kinetic_energy_and_motion": "Mg 90%"}], "optical_modes_by_where_symmetry_allows_them": {"Raman": "12Ag + 6Bg", "infrared": "5Au + 10Bu"}, "mean_electronic_permittivity": 7.51}, "structure": {"cell": {"a": 8.068, "b": 4.011, "c": 8.76, "beta": 103.18}, "sites": [["La", "2e", 0.1872, 0.25, 0.2431], ["Cu", "2e", 0.0754, 0.25, 0.577], ["Mg", "2e", 0.6607, 0.25, 0.1537], ["Se", "2e", 0.1022, 0.25, 0.8629], ["Se", "2e", 0.5688, 0.25, 0.8414], ["Se", "2e", 0.7611, 0.25, 0.478]], "relaxed_in": "r²SCAN", "starting_structure": "a calculated one from the Alexandria database"}, "ground_state": {"method": "r²SCAN", "program": "dft", "energy_above_hull_meV_per_atom": 12, "magnetic_order": "none"}, "notes_on_the_results": {"notes": ["The line at 115 cm⁻¹ is 78% as strong as the strongest, so the calculation's error could make them change places.", "In the vibration at 101 cm⁻¹, with the largest move of an atom taken as 0.1 Å, the first-order changes of length include −0.01 to +0.02 Å for Cu–Se (2.46 to 2.51 Å long), −0.03 to +0.08 Å for Mg–Se (2.67 to 2.80 Å long, and changing most at 2.77) and −0.07 to +0.03 Å for La–Se (3.02 to 3.24 Å long, and changing most at 3.24).", "For the three strongest lines, the sites with at least 15% of the kinetic energy are: Se2 (59%) in the Ag line at 101 cm⁻¹; Se1 (63%) and La (17%) in the Bg line at 115 cm⁻¹; Se3 (42%), Se1 (28%) and La (19%) in the Ag line at 157 cm⁻¹. An element's sites are numbered in the structure's order.", "With a least direct gap of only 1.03 eV in r²SCAN, the Raman strengths are rough, and in our test a gap of 1.2 eV gave ZnO the wrong strongest line. They grow fast as a gap narrows, so any error in the gap shows in them, and a laser of 2.33 eV that is near the real gap, or above it, gives other strengths, by resonance.", "A separate calculation of its harmonic spectrum, by frozen waves, found no imaginary mode at its own wavevectors."]}, "run_times": {"this_property": ["r²SCAN DFPT Γ-point phonons, permittivity and Born charges with their ground state (12 atoms, 80 k-points, further k-points of its own for the field's response): 3.2 min on 16 vCPUs (Intel Xeon).", "r²SCAN DFPT Raman tensors and χ⁽²⁾ with their ground state (12 atoms, 54 k-points, 250-point k-mesh for the density and further k-points of its own for the field's response): 15 min on 16 vCPUs (Intel Xeon).", "Together these used 4.8 vCPU-hours."]}}